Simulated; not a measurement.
{"formula": "AgSnSe2", "space_group": "R-3m", "property": "orbital make-up of the electronic states", "method": {"name": "r²SCAN, with Löwdin's projections of the states", "program": "our DFT code", "known_error": "In our tests on 61 crystals, our DFT code and VASP agreed within 0.05 eV on a centre and 1 point on a share nine times in ten, but another choice of orbitals often changes a share by 10 to 60% of itself, and typically moves a centre by 0.1 eV, or by 0.3 for an early metal's d and 0.7 for a metal's p."}, "notes": ["Our DFT code projects the states on free atoms' orbitals, made orthogonal by Löwdin's method, and our own script averages over energy, so counts and shares are approximate.", "A shell's centre is the mean energy of the middle 80% of its filled states, over all its element's atoms, and its marks are the means around their 10% and 90% points. Its count includes its share of the bonds, so a formally empty shell has one too.", "Energies are from the Fermi level, and states are counted down to −12 eV, or −17 for Sn 5s, Sn 5p and Se 4p. A shell may have gaps between its marks, so its centre is a mean and needn't be a level. Weight in a distant band can pull a mark far out, and the centre too.", "Densities of states are of both spins, and are converged to about 5%, except beside narrow peaks and in dips. Those at the Fermi level are averaged over about 0.1 eV, so beside a steep edge they take in its tail.", "The rest of the states lies in shells that aren't named, such as most elements' outer s, or in no orbital, as between the atoms. Most metals' empty p shells aren't projected on, so their neighbours' counts and shares take in part of that weight.", "These states are calculated without spin–orbit coupling, which would split Se 4p and Sn 5p."], "structure": {"cell": {"a": 4.029, "c": 19.675}, "sites": [["Ag", "3a", 0, 0, 0], ["Sn", "3b", 0, 0, 0.5], ["Se", "6c", 0, 0, 0.2519]], "relaxed_in": "r²SCAN", "starting_structure": "a calculated one from the Materials Project"}, "values": {"filled_shells": {"Ag 4d": {"electrons_per_atom": 9.8, "centre_eV": -4.07, "lower_mark_eV": -5.0, "upper_mark_eV": -2.6}, "Sn 5s": {"electrons_per_atom": 1.7, "centre_eV": -6.57, "lower_mark_eV": -10.3, "upper_mark_eV": -1.0}, "Sn 5p": {"electrons_per_atom": 1.9, "centre_eV": null, "lower_mark_eV": null, "upper_mark_eV": -1.7}, "Se 4p": {"electrons_per_atom": 4.6, "centre_eV": -3.36, "lower_mark_eV": -6.3, "upper_mark_eV": -1.1}}, "states_at_the_fermi_level_per_eV_per_atom": 0.24, "mean_states_per_eV_per_atom_in_ranges_from_the_fermi_level": {"−1.5 to 0 eV": 0.4, "−0.3 to 0 eV": 0.23, "0 to 0.3 eV": 0.27, "0 to 1.5 eV": 0.17}, "shares_at_the_fermi_level_percent": {"Se 4p": 54, "Sn 5s": 24, "Ag 4d": 6, "Sn 5p": 6, "the rest": 9}, "states_at_the_fermi_level_per_eV_per_atom_of_its_element": {"Ag 4d": 0.062, "Sn 5s": 0.24, "Sn 5p": 0.062, "Se 4p": 0.26}}, "ground_state": {"method": "r²SCAN", "program": "our DFT code", "energy_above_hull_meV_per_atom": 0, "magnetic_order": "none"}, "notes_on_the_results": {"notes": ["Part of Sn 5p lies far down, among the s bands, which pull its lower mark down to −13.7 eV, and can pull its centre too, which comes out at −5.18 eV, so neither is given as a value.", "Within 1.5 eV of the Fermi level the density of states, per eV and atom and averaged over about 0.1 eV, is highest (0.61) at −1.05 eV. Unaveraged, it is under 0.002, as in a gap or a very light band, from about +0.98 to +1.38 eV."]}, "run_times": {"this_property": ["Our DFT code, r²SCAN single point with density of states (4 atoms, 10×10×10 k-mesh, 19×19×19 k-mesh for the density of states): 20 s on 16 vCPUs (AMD EPYC)."]}}